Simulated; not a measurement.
{"formula": "RbFe(HPO3)2", "space_group": "P6_3mc", "property": "infrared spectrum", "method": {"name": "r²SCAN+U (U = 2.5 eV on Fe), from the harmonic vibrations at Γ and the Born charges, with those charges from Berry phases, and with the electronic permittivity in HSE06", "program": "dft", "known_error": "In our tests of r²SCAN on 200 measured infrared and Raman lines of 41 crystals, half of the frequencies were within 1.6% and nine in ten within 7%, soft ones worst, but no intensity was compared with a measurement; none of those tests was on a magnet."}, "notes": ["In our tests HSE06's electronic permittivity was 5% below the measured one in MnO, and 7 to 25% below PBEsol+U's in four oxides.", "By symmetry, the optical modes are 12E2, seen in Raman spectra alone; 9A1 + 11E1, seen in both Raman and infrared spectra; and 2A2 + 10B1 + 2B2, seen in neither.", "Only a few kinds of bond are examined in naming a mode's motion, so it may also stretch others.", "The magnetic order has less symmetry than the atoms, and the modes are averaged over its domains, so any splitting that it causes is left out.", "The lines are at their harmonic, transverse frequencies. Stability away from Γ wasn't calculated. Intensities are areas, averaged over directions and for a mole of the formula as it's written. A relative one has the largest as 100, and is null where symmetry forbids the line. Brackets give the direction of the field that is absorbed. Only the main shares of the kinetic energy are given.", "Harmonic stretches of bonds to H lie several per cent above the real ones.", "The remaining notes are on the crystal's structure and ground state.", "In our tests on oxides, the gap in r²SCAN with a U missed measured ones by 0.5 eV on average, and was about as often too wide as too narrow.", "r²SCAN+U can choose the wrong magnetic order, or give one to a crystal that really has none."], "values": {"infrared_active_lines": 20, "strongest_line_cm-1": 1041, "its_intensity_km_per_mol": 2756, "total_intensity_km_per_mol": 8548, "highest_polar_longitudinal_frequency_cm-1": 2560, "lines": [{"frequency_cm-1": 43, "symmetry": "E2", "relative_intensity": null, "raman_active": true, "kinetic_energy": "O 34%, Fe 23%, P 22%", "motion": "shifts HPO₃ groups"}, {"frequency_cm-1": 70, "symmetry": "E2", "relative_intensity": null, "raman_active": true, "kinetic_energy": "Rb 63%, O 25%"}, {"frequency_cm-1": 73, "symmetry": "A2", "relative_intensity": null, "raman_active": false, "kinetic_energy": "O 100%", "motion": "turns HPO₃ groups"}, {"frequency_cm-1": 73, "symmetry": "B2", "relative_intensity": null, "raman_active": false, "kinetic_energy": "O 100%", "motion": "turns HPO₃ groups"}, {"frequency_cm-1": 75, "symmetry": "B1", "relative_intensity": null, "raman_active": false, "kinetic_energy": "O 43%, P 29%, Fe 26%", "motion": "shifts HPO₃ groups"}, {"frequency_cm-1": 88, "symmetry": "E1 (⊥ c)", "relative_intensity": 2, "raman_active": true, "kinetic_energy": "Rb 67%, O 18%"}, {"frequency_cm-1": 99, "symmetry": "B1", "relative_intensity": null, "raman_active": false, "kinetic_energy": "Rb 97%"}, {"frequency_cm-1": 102, "symmetry": "A1 (∥ c)", "relative_intensity": 2, "raman_active": true, "kinetic_energy": "Rb 71%, O 15%"}, {"frequency_cm-1": 111, "symmetry": "E1 (⊥ c)", "relative_intensity": 0, "raman_active": true, "kinetic_energy": "O 76%, P 15%"}, {"frequency_cm-1": 117, "symmetry": "E2", "relative_intensity": null, "raman_active": true, "kinetic_energy": "O 67%, Rb 16%"}, {"frequency_cm-1": 176, "symmetry": "B2", "relative_intensity": null, "raman_active": false, "kinetic_energy": "O 100%", "motion": "turns HPO₃ groups"}, {"frequency_cm-1": 176, "symmetry": "A2", "relative_intensity": null, "raman_active": false, "kinetic_energy": "O 100%", "motion": "turns HPO₃ groups"}, {"frequency_cm-1": 235, "symmetry": "E2", "relative_intensity": null, "raman_active": true, "kinetic_energy": "O 67%, P 23%", "motion": "turns HPO₃ groups"}, {"frequency_cm-1": 238, "symmetry": "E1 (⊥ c)", "relative_intensity": 1, "raman_active": true, "kinetic_energy": "O 68%, P 23%"}, {"frequency_cm-1": 239, "symmetry": "A1 (∥ c)", "relative_intensity": 1, "raman_active": true, "kinetic_energy": "P 49%, O 36%", "motion": "shifts HPO₃ groups"}, {"frequency_cm-1": 246, "symmetry": "B1", "relative_intensity": null, "raman_active": false, "kinetic_energy": "P 50%, O 41%", "motion": "shifts HPO₃ groups"}, {"frequency_cm-1": 256, "symmetry": "E1 (⊥ c)", "relative_intensity": 24, "raman_active": true, "kinetic_energy": "O 46%, Fe 43%"}, {"frequency_cm-1": 260, "symmetry": "E2", "relative_intensity": null, "raman_active": true, "kinetic_energy": "O 46%, Fe 43%"}, {"frequency_cm-1": 298, "symmetry": "E2", "relative_intensity": null, "raman_active": true, "kinetic_energy": "O 81%, Fe 16%", "motion": "turns HPO₃ groups"}, {"frequency_cm-1": 299, "symmetry": "E1 (⊥ c)", "relative_intensity": 39, "raman_active": true, "kinetic_energy": "O 80%, Fe 17%", "motion": "turns HPO₃ groups"}, {"frequency_cm-1": 304, "symmetry": "A1 (∥ c)", "relative_intensity": 4, "raman_active": true, "kinetic_energy": "Fe 60%, O 24%, P 15%"}, {"frequency_cm-1": 320, "symmetry": "B1", "relative_intensity": null, "raman_active": false, "kinetic_energy": "Fe 61%, P 22%, O 16%"}, {"frequency_cm-1": 446, "symmetry": "E2", "relative_intensity": null, "raman_active": true, "kinetic_energy": "O 77%, P 18%", "motion": "bends HPO₃ groups"}, {"frequency_cm-1": 446, "symmetry": "E1 (⊥ c)", "relative_intensity": 0, "raman_active": true, "kinetic_energy": "O 76%, P 18%", "motion": "bends HPO₃ groups"}, {"frequency_cm-1": 487, "symmetry": "E1 (⊥ c)", "relative_intensity": 0, "raman_active": true, "kinetic_energy": "O 80%, P 16%", "motion": "bends HPO₃ groups"}, {"frequency_cm-1": 487, "symmetry": "E2", "relative_intensity": null, "raman_active": true, "kinetic_energy": "O 79%, P 16%", "motion": "bends HPO₃ groups"}, {"frequency_cm-1": 537, "symmetry": "A1 (∥ c)", "relative_intensity": 8, "raman_active": true, "kinetic_energy": "O 51%, P 48%", "motion": "bends HPO₃ groups"}, {"frequency_cm-1": 558, "symmetry": "B1", "relative_intensity": null, "raman_active": false, "kinetic_energy": "O 57%, P 41%", "motion": "bends HPO₃ groups"}, {"frequency_cm-1": 642, "symmetry": "A1 (∥ c)", "relative_intensity": 8, "raman_active": true, "kinetic_energy": "O 62%, P 33%", "motion": "bends HPO₃ groups"}, {"frequency_cm-1": 668, "symmetry": "B1", "relative_intensity": null, "raman_active": false, "kinetic_energy": "O 64%, P 30%", "motion": "bends HPO₃ groups"}, {"frequency_cm-1": 999, "symmetry": "B1", "relative_intensity": null, "raman_active": false, "kinetic_energy": "O 89%", "motion": "stretches P–O symmetrically"}, {"frequency_cm-1": 1000, "symmetry": "A1 (∥ c)", "relative_intensity": 0, "raman_active": true, "kinetic_energy": "O 89%", "motion": "stretches P–O symmetrically"}, {"frequency_cm-1": 1022, "symmetry": "E1 (⊥ c)", "relative_intensity": 35, "raman_active": true, "kinetic_energy": "H 43%, P 35%, O 22%"}, {"frequency_cm-1": 1023, "symmetry": "E2", "relative_intensity": null, "raman_active": true, "kinetic_energy": "H 39%, P 37%, O 24%", "motion": "stretches P–O antisymmetrically"}, {"frequency_cm-1": 1030, "symmetry": "E2", "relative_intensity": null, "raman_active": true, "kinetic_energy": "H 53%, O 37%", "motion": "bends HPO₃ groups"}, {"frequency_cm-1": 1030, "symmetry": "E1 (⊥ c)", "relative_intensity": 31, "raman_active": true, "kinetic_energy": "H 49%, O 39%"}, {"frequency_cm-1": 1039, "symmetry": "E2", "relative_intensity": null, "raman_active": true, "kinetic_energy": "H 54%, P 31%, O 15%", "motion": "bends HPO₃ groups"}, {"frequency_cm-1": 1041, "symmetry": "E1 (⊥ c)", "relative_intensity": 100, "raman_active": true, "kinetic_energy": "H 53%, P 31%, O 15%", "motion": "bends HPO₃ groups"}, {"frequency_cm-1": 1059, "symmetry": "A1 (∥ c)", "relative_intensity": 10, "raman_active": true, "kinetic_energy": "O 91%", "motion": "stretches P–O symmetrically"}, {"frequency_cm-1": 1077, "symmetry": "B1", "relative_intensity": null, "raman_active": false, "kinetic_energy": "O 89%", "motion": "stretches P–O symmetrically"}, {"frequency_cm-1": 1086, "symmetry": "E1 (⊥ c)", "relative_intensity": 39, "raman_active": true, "kinetic_energy": "O 47%, H 40%", "motion": "stretches P–O antisymmetrically"}, {"frequency_cm-1": 1087, "symmetry": "E2", "relative_intensity": null, "raman_active": true, "kinetic_energy": "O 47%, H 39%", "motion": "stretches P–O antisymmetrically"}, {"frequency_cm-1": 2464, "symmetry": "A1 (∥ c)", "relative_intensity": 4, "raman_active": true, "kinetic_energy": "H 97%", "motion": "stretches P–H"}, {"frequency_cm-1": 2466, "symmetry": "B1", "relative_intensity": null, "raman_active": false, "kinetic_energy": "H 97%", "motion": "stretches P–H"}, {"frequency_cm-1": 2559, "symmetry": "A1 (∥ c)", "relative_intensity": 2, "raman_active": true, "kinetic_energy": "H 97%", "motion": "stretches P–H"}, {"frequency_cm-1": 2560, "symmetry": "B1", "relative_intensity": null, "raman_active": false, "kinetic_energy": "H 97%", "motion": "stretches P–H"}]}, "structure": {"cell": {"a": 5.357, "c": 12.729}, "sites": [["Rb", "2b", "1/3", "2/3", 0], ["Fe", "2b", "1/3", "2/3", 0.2948], ["H", "2a", 0, 0, 0.24], ["H", "2b", "1/3", "2/3", 0.5602], ["P", "2a", 0, 0, 0.3492], ["P", "2b", "1/3", "2/3", 0.6705], ["O", "6c", 0.1569, 0.8431, 0.3875], ["O", "6c", 0.4917, 0.5083, 0.7016]], "relaxed_in": "r²SCAN+U (U = 2.5 eV on Fe)", "starting_structure": "a calculated one from the Materials Cloud three-dimensional crystals database, as copied in the data set Massive Atomic Diversity"}, "ground_state": {"method": "r²SCAN+U", "program": "dft", "energy_above_hull_meV_per_atom": 26, "magnetic_order": "antiferromagnetic"}, "notes_on_the_results": {"notes": ["The Born charges, as means over directions and each element's atoms, are 1.27 for Rb, 3.91 for Fe, −0.25 for H, 3.27 for P and −1.87 for O. A line's dipole needn't follow from the mean Born charges, since their principal values run from 2.81 to 4.46 for Fe, from 1.30 to 4.10 for P and from −3.55 to −1.02 for O."]}, "run_times": {"this_property": ["r²SCAN+U finite-difference Γ-point phonons with their ground state (48 atoms, 45 k-points, spin-polarised): 45 min on 16 vCPUs (Intel Xeon).", "r²SCAN+U single point with Berry-phase polarisation, 45 runs (48 atoms, 72 k-points, spin-polarised): 66 s to 3.6 min each on 16 vCPUs, summing to 96 min.", "HSE06 single point (48 atoms, 8 k-points, spin-polarised): 2.5 min on 16 vCPUs (Intel Xeon).", "HSE06 DFPT permittivity and Born charges with their ground state (48 atoms, 8 k-points, further k-points of its own for the field's response, spin-polarised): 17 min on 32 vCPUs (Intel Xeon).", "Together these used 47 vCPU-hours."]}}